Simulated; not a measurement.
{"formula": "KCuZrS3", "space_group": "Cmcm", "property": "point defect", "of": {"defect": "interstitial S"}, "method": {"name": "HSE06 supercell at one k-point, with the atoms held where r²SCAN left them after a search in PBEsol, and corrected for its size", "program": "VASP 6.6.1, with our DFT code for the band gap and the permittivities, and pydefect 0.10.1 for the correction"}, "notes": ["Charges from 0 to −2 were calculated, in a supercell of 60 atoms whose images lie 9.8 Å apart. There, at one mean-value k-point, away from Γ, VASP relaxed nine defect structures with PBEsol, and then, with r²SCAN, the best at each charge that the defect held. A relaxation stops, often at its first step in the second functional, once it is predicted to gain under 4 meV more in the first or 8 meV in the second, and that gain is counted. One that runs out of steps may have up to 50 meV left. The size correction (after Kumagai and Oba) uses a static permittivity of 7 to 56 by axis.", "Only its likeliest places were calculated, so a lower one may have been missed. Only the nearest neighbours are listed, so longer bonds may be left out.", "The remaining notes are on the crystal's structure and ground state.", "r²SCAN puts Cu's and Ag's filled d levels too high, so such a compound's gap is typically 0.6 to 1.1 eV too narrow, and can close."], "caution": "Some of these results are doubtful; see the notes after them.", "structure": {"cell": {"a": 3.753, "b": 14.108, "c": 9.807}, "sites": [["K", "4c", 0, 0.2557, 0.25], ["Cu", "4c", 0, 0.5342, 0.25], ["Zr", "4a", 0, 0, 0], ["S", "4c", 0, 0.9368, 0.25], ["S", "8f", 0, 0.379, 0.5544]], "relaxed_in": "r²SCAN", "starting_structure": "a calculated one from the Materials Project"}, "values": {"host_band_gap_eV": 1.49, "stable_charges": [0], "further_charges_may_be_stable": true, "transition_levels": []}, "ground_state": {"method": "r²SCAN", "program": "our DFT code", "energy_above_hull_meV_per_atom": 0, "magnetic_order": "none"}, "notes_on_the_results": {"notes": ["VASP then ran HSE06 on three of the defect's structures and on the perfect cell, with the atoms held. Those are the states that were stable in r²SCAN or might become so, and the hybrid hasn't tested any other charge. The valence-band top is the perfect cell's highest level, moved by r²SCAN's step from its k-point to the true top, and the gap of 1.5 eV is HSE06's by our DFT code.", "The defect is neutral at every Fermi level, with no level found in the gap. No positive state was found to be stable in the gap. No negative state was found to be stable in the gap (though the crossing (0/−1) lies only 0.19 eV inside the conduction band).", "Counting from the valence-band top, the study from r²SCAN's energies, in the same gap, has no level in the gap.", "At a charge of 0, it has 1 S at 2.04 Å.", "No run was made at a positive charge, since the search stops where PBEsol shows no level of the defect's own for more holes, so such a state isn't ruled out. Not every starting structure settled in the search for a distortion that traps a hole at a charge of −2, so a lower state at a charge of −1 may have been missed."], "on_the_method": {"known_error": "This sort of defect wasn't checked systematically, but donors' levels deeper than 0.1 eV were 0.3 eV from measured ones on average, and anion vacancies' 0.5 eV."}}, "run_times": {"this_property": ["Our DFT code, r²SCAN single point (12 atoms, 48 k-points): 14 s on 4 vCPUs (Intel Xeon Platinum 8375C).", "Our DFT code, HSE06 single point with band energies (12 atoms, 81 k-points, bands at 2 k-points): 2.0 min on 16 vCPUs (Intel Xeon).", "Our DFT code, r²SCAN single point with band energies (12 atoms, 80 k-points, bands at 4 k-points): 18 s on 4 vCPUs (Intel Xeon).", "Our DFT code, r²SCAN DFPT Γ-point phonons, permittivity and Born charges with their ground state (12 atoms, 120 k-points, 675-point k-mesh for the density and further k-points of its own for the field's response): 2.8 min on 16 vCPUs (AMD EPYC).", "pydefect, finite-size charge corrections, 11 runs: 2 to 5 s each on 4 vCPUs, summing to 34 s.", "Its runs, timed or not, include those on the perfect crystal, and the semilocal search for the defect's structures."]}}